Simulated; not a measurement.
{"formula": "CuNiF6", "space_group": "R-3", "property": "band gap and magnetic moments under pressure", "method": {"name": "r²SCAN+U (U = 2.4 eV on Ni), from cells of slightly less and more volume with the shape and atoms relaxed, at 0 K", "program": "dft", "known_error": "In our tests of r²SCAN on nine mostly stiff crystals without moments, the gap's dE/d ln V was on average 1.0 eV from the measured one and its dE/dP 7 meV per GPa, though a soft crystal's error per GPa can be many times that, and those tests say nothing of a magnet's slopes."}, "notes": ["The remaining notes are on the crystal's structure and ground state.", "r²SCAN+U can choose the wrong magnetic order, or give one to a crystal that really has none."], "caution": "Some of these results are doubtful; see the notes after them.", "structure": {"cell": {"a": 4.894, "c": 12.991}, "sites": [["Cu", "3a", 0, 0, 0], ["Ni", "3b", 0, 0, 0.5], ["F", "18f", -0.0011, 0.3725, 0.2499]], "relaxed_in": "r²SCAN+U (U = 2.4 eV on Ni)", "starting_structure": "a calculated one from the Materials Cloud three-dimensional crystals database, as copied in the data set Massive Atomic Diversity"}, "values": {"gap_slope_with_pressure_meV_per_GPa": -7.3, "gap_slope_with_log_volume_eV": 0.3, "least_direct_gap_slope_with_log_volume_eV": 0.3, "log_moment_slope_with_log_volume": -0.17, "hydrostatic_bulk_modulus_GPa": 40.8}, "ground_state": {"method": "r²SCAN+U", "program": "dft", "energy_above_hull_meV_per_atom": 21, "band_gap_eV": 1.61, "magnetic_order": "ferrimagnetic", "kind_of_order_is_decided_in_this_method": false}, "notes_on_the_results": {"notes": ["With 2% less and more volume (steps of 0.02 in ln V), and the shape and atoms relaxed, in the same magnetic order, the pressure changes by +0.85 and −0.78 GPa, which is a bulk modulus of 40.8 GPa. Each 1% of volume changes a by 0.50% and c by −0.01%.", "The r²SCAN+U gap changes by −6 meV when squeezed and by +5 meV when stretched, so dE/d ln V is 0.30 eV and dE/dP is −7.3 meV per GPa.", "The least direct gap changes by −7 meV when squeezed and by +5 meV when stretched, so its dE/d ln V is 0.30 eV and its dE/dP is −7.3 meV per GPa.", "The integral of the spin density's size, which is 0.53 μB per atom, changes by +0.32% when squeezed and by −0.37% when stretched, so d ln m/d ln V is −0.17. The net moment doesn't change.", "A slope of under 1 eV in the volume is within the method's error, so even its sign is unsure.", "The remaining notes are on the crystal's structure and ground state.", "The crystal has moments on Cu, which has no U, and in our tests on such compounds the gap in r²SCAN+U was typically a third of HSE06's."]}, "run_times": {"this_property": ["r²SCAN+U relaxation in a fixed cell, 5 runs (8 atoms, 432 k-points, spin-polarised): from 15 s (1 step) to 45 s (5 steps) on 16 vCPUs, summing to 2.6 min.", "r²SCAN+U single point with band energies, 3 runs (8 atoms, 432 k-points, spin-polarised): from 28 s (bands at 43 k-points) to 31 s (bands at 42 k-points) on 4 vCPUs (AMD EPYC), summing to 87 s.", "Together these used 47 vCPU-minutes."]}}